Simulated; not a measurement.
{"formula": "Li7Sn3", "space_group": "P2_1/m", "property": "Seebeck coefficient against doping and temperature", "of": {"carriers": "electrons"}, "method": {"name": "Boltzmann equation at a constant relaxation time, on r²SCAN's bands with spin–orbit coupling", "program": "The DFT code and BoltzTraP2 26.3.1", "known_error": "In our tests on six undoped semimetals at 300 K, it had the wrong sign in four, and missed the measured coefficients by 9 to 177 μV/K. In later tests with the DFT code on ScAs and WSi₂, whose bands overlap by over 1 eV, it had the right signs, and missed their small coefficients by up to 7 μV/K. Our only test on a doped crystal whose bands overlap by over 0.1 eV in r²SCAN was Cu₃SbSe₄, which is really a semiconductor, and there it missed measured coefficients by up to 340 μV/K."}, "notes": ["Each mass is that of one parabolic band with as many electrons and the same conductivity or Seebeck coefficient. Those are of the electrons alone, and count the undoped crystal's own among them. The Seebeck mass is null where no such band was found.", "The values without an axis are for grains of all orientations side by side. In so low a symmetry the axes are the conductivity's principal ones, which are found anew at each doping and temperature.", "While one sign of carrier conducts, the coefficient depends on how the relaxation time changes with energy, and not on its length. The second set of values has scattering in proportion to the density of states, which in doped crystals missed measurements by more, nearly always falling short, and sometimes had the wrong sign. Among undoped semimetals it had the measured sign in CoSi, NbP, NbAs, TaAs and ScAs, but on r²SCAN's bands not in Fe₂VAl.", "Doping only moves the Fermi level in the static crystal's bands, which is crude at 10²¹ per cm³. Phonon drag and polarons are left out, and whether the crystal can be so doped or so heated isn't calculated."], "caution": "Some of these results are doubtful; see the notes after them.", "values": {"seebeck_coefficient_microvolt_per_K": null}, "structure": {"cell": {"a": 8.52, "b": 4.726, "c": 9.409, "beta": 106.06}, "sites": [["Li", "2e", 0.0041, 0.25, 0.3779], ["Li", "2e", 0.1858, 0.25, 0.1648], ["Li", "2e", 0.2026, 0.25, 0.6801], ["Li", "2e", 0.4005, 0.25, 0.9852], ["Li", "2e", 0.3994, 0.25, 0.4644], ["Li", "2e", 0.6042, 0.25, 0.2756], ["Li", "2e", 0.9936, 0.25, 0.8705], ["Sn", "2e", 0.5975, 0.25, 0.7745], ["Sn", "2e", 0.8026, 0.25, 0.5681], ["Sn", "2e", 0.8036, 0.25, 0.0827]], "relaxed_in": "r²SCAN", "starting_structure": "a measured one from the Crystallography Open Database"}, "ground_state": {"method": "r²SCAN", "program": "dft", "energy_above_hull_meV_per_atom": 0, "magnetic_order": "none"}, "notes_on_the_results": {"notes": ["The interpolation misses further points by about 14 meV, which is more than our check allows. So the figures are only a guide, and aren't counted as this crystal's values.", "The undoped crystal's own electrons and holes change the coefficient by 10 μV/K or more up to 10²¹ per cm³ at 300 K, up to 10²¹ at 600 K and up to 10²¹ at 900 K, and the second set's often at heavier doping and lower temperature too. Those values, of which some even have their sign reversed, hang on the overlap, and on giving electrons and holes the same relaxation time. r²SCAN can close a real gap.", "The bands have an overlap of 2.36 eV, against an overlap of 2.42 eV without spin–orbit coupling. A narrow gap or an overlap can change much with the method, and these results with it.", "Within 0.3 eV of their bottom, the conduction bands have minima at a point near k = (0.38, 0.5, −0.58) (2 valleys) and at the zone-boundary point k = (0, 0.5, 0.5) (one valley, 0.02 eV higher). Here k is in the reciprocal axes of the conventional cell. Valleys with a barrier of under 15 meV between them count as one.", "BoltzTraP2 interpolated the bands from 765 k-points that symmetry leaves distinct, and misses further points in and around the overlap by about 14 meV.", "If the real crystal has a gap, even HSE06 may leave it too narrow or closed, since the structure was relaxed without one, which can move the bonds that set it.", "The undoped values hang on the overlap, and the coefficient above all on the assumption that electrons and holes have the same relaxation time.", "No doping that was calculated gives the coefficient the carriers' own sign, so they have no power factor."]}, "run_times": {"this_property": ["r²SCAN+SOC single point with band energies, 4 runs (20 atoms, 144 k-points): from 37 s (bands at 33 k-points) to 1.9 min (bands at 235 k-points) on 16 vCPUs (AMD EPYC), summing to 6.2 min.", "BoltzTraP2, band interpolation and Boltzmann transport (20 atoms, 18 bands, 765 irreducible k-points): 23 s on 4 vCPUs (AMD EPYC).", "BoltzTraP2, band interpolation and search for valleys (20 atoms, 18 bands, 765 irreducible k-points): 15 s on 4 vCPUs (AMD EPYC).", "Together these used 1.7 vCPU-hours."]}}